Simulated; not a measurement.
{"formula": "Mg5Se4S", "space_group": "Immm", "property": "self-trapping of a carrier as a small polaron", "of": {"carrier": "electron"}, "method": {"name": "r²SCAN supercell at one k-point, searched from several distortions in PBEsol, with the carrier's self-interaction avoided by taking its energy from an orbital of the distorted, neutral cell and its forces from a run with a twentieth of it", "program": "VASP 6.6.1, with our DFT code for the permittivities", "known_error": "In 34 cases in oxides and halides, of which only three were free holes, it agreed with measurement on whether a carrier traps itself."}, "notes": ["A starting distortion around a single atom was calculated for Mg, and for no other element.", "Only a few of the crystal's bonds and sites were distorted, so a trap elsewhere isn't ruled out.", "The remaining notes are on the crystal's structure and ground state.", "The gap in r²SCAN is typically 20 to 30% too narrow, by our tests."], "structure": {"cell": {"a": 3.83, "b": 5.422, "c": 19.167}, "sites": [["Mg", "2a", 0, 0, 0], ["Mg", "4i", 0, 0, 0.2016], ["Mg", "4i", 0, 0, 0.4055], ["Se", "4j", 0.5, 0, 0.0991], ["Se", "4j", 0.5, 0, 0.302], ["S", "2d", 0.5, 0, 0.5]], "relaxed_in": "r²SCAN", "starting_structure": "a calculated one from the Alexandria database"}, "values": {"trapping_energy_eV": 0.0}, "ground_state": {"method": "r²SCAN", "program": "our DFT code", "energy_above_hull_meV_per_atom": 17, "magnetic_order": "none"}, "notes_on_the_results": {"notes": ["The supercell has 60 atoms, and its images lie 11.5 Å apart. In that cell, at one mean-value k-point, away from Γ, VASP relaxed four starting distortions with PBEsol, in which none bound the electron, and then the likeliest of them with r²SCAN. In r²SCAN, at that k-point, the undistorted cell's lowest empty orbital is 70% on Mg and 26% on Se, counting only what lies within spheres about the atoms, which would miss much of it if it is s-like.", "No self-trapped electron was found. From the likeliest starting structure it spread too far to count as localised in both functionals, even when the forces that it exerts on the atoms were artificially increased. So the trapping energy is given as 0. A large polaron, wider than the cell, isn't ruled out."]}, "run_times": {"this_property": ["Our DFT code, r²SCAN single point (10 atoms, 48 k-points): 8 s on 4 vCPUs (AMD EPYC).", "Our DFT code, r²SCAN DFPT Γ-point phonons, permittivity and Born charges with their ground state (10 atoms, 80 k-points, further k-points of its own for the field's response): 34 s on 16 vCPUs (AMD EPYC)."]}}